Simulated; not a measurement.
{"subject": "Diffusion of one In adatom at an A step (with a square microfacet) of Ir(111)", "series": ["Adatoms at an A step (with a square microfacet) of Ir(111), in which the adatom changes", "In adatoms at an A step (with a square microfacet) of metals' close-packed faces, in which the substrate's metal changes"], "substrate": "The cell has Ir₈₀ and one adatom, in 10.84 × 11.18 Å at 90°, and is 24.3 Å high. It was cut from the fcc crystal (a = 3.834 Å in r²SCAN+rVV10), with close-packed rows along x, and its lowest 40 atoms are held. The slab is the vicinal (3 2 2) face, whose straight steps have no kinks and lie only four or five rows apart. The clean slab was relaxed in each semilocal method, also from one random shake, which found nothing lower by over 0.02 eV. No other reconstruction was tried, whatever the real face does.", "method": {"r²SCAN+rVV10": "Plane-wave PAW in the DFT code, with a cutoff of 570 eV (the middle of a smooth one), 3 × 3 k-points centred on Γ, Gaussian smearing of 0.15 eV extrapolated to zero, and a dipole correction. Sites and saddles were run without spin, unless a test of each found a lower magnetic state. Each site and saddle is converged to 0.03 eV/Å on DFT's own forces, and each saddle's DFT curvature along its path is negative or nearly zero, unless a doubt says otherwise. Forces had an SCF tolerance of 1e-6 eV an atom, which is looser than the default. Each energy had the default, and the program's search for lower electronic states.", "PBEsol": "Converged in the same way at its own lattice constant (-0.1%), with a cutoff of 420 eV. Its points began at r²SCAN+rVV10's, and it had no search of its own for other sites or paths.", "RPBE": "Converged in the same way at its own lattice constant (+1.4%), with a cutoff of 420 eV. r²SCAN+rVV10's points didn't give its barriers, so it had a search of its own, from those paths.", "search": "The learned potential PET-MAD-S v1.6.0 and then PET-OMAD-S v1.0.0, corrected to this case's 28 r²SCAN+rVV10 points, proposed the structures. From 18 unlike places it found 5 sites and traced 3 paths between sites, and 2 exchanges with one surface atom, of which DFT followed the lowest if it came within about 0.6 eV of the hops. Every energy here is DFT's, but which sites a saddle joins, and the stability of each point in other directions, rest on that corrected potential. An exchange that DFT didn't follow can still end far below the adatom's lowest site.", "left_out": "The energies have no zero-point or thermal part, and no spin–orbit coupling. The cell is neutral, and the surface has no defects but those named."}, "known_errors": ["Against 5 measured barriers along steps, r²SCAN+rVV10's median error is 35% (0.27 eV), and against 10 measured Ehrlich–Schwoebel barriers it is 0.15 eV (120% of their mean size), with 0.68 eV the worst. PBEsol's are 39% and 136%, and RPBE's 30% and 98%. Always guessing the median measured value would err by 18% and 0.05 eV (44%), so both miss our marks. It was noticed afterwards that one measured descent probably counts from a trap at the step's brink. Counted so, r²SCAN+rVV10's median error falls to 0.10 eV (85%), which still misses. Real steps have kinks, at which descent can be easier. On flat faces, mostly of metals, r²SCAN+rVV10's barriers have a median error of 26% against 87 measurements, which misses our mark of 20%.", "Against 26 measured adsorption energies of metal atoms, nearly all on metals, r²SCAN+rVV10's median error is 26% (0.53 eV; always guessing the measured median gives 15%), and it binds too strongly in 21. That misses our mark of 10%.", "A harder search from other starts, begun on another potential, was made for 7 random cases of this sort (1 slower one had not ended, and may do worse). It changed none of 27 barriers by over 0.03 eV, and 1 more had a value in only one of the searches. Rearranged structures are only met by chance, and it met one over 0.1 eV below the usual search's lowest in none of those cases.", "In 4 random cases at steps, one more layer with a finer k-mesh and more vacuum changed barriers by a mean of 0.02 eV (4% of their mean size) and at most 0.05 eV, and adsorption energies by a mean of 0.01 eV (1% or less of their mean size) and at most 0.01 eV. It changed one case's Ehrlich–Schwoebel barriers by more, from +0.09 to -0.06 eV by a hop, and from -0.07 to -0.16 by exchange. Wider terraces weren't tried. "], "meanings": "An adsorption energy is from the clean slab and the free atom, and is negative where the atom binds. The terrace's hop runs along the step, between the first and second rows behind the edge's own. A barrier for descending counts from the lowest site at the brink, or from the terrace's if the brink has none. An Ehrlich–Schwoebel barrier is the descent's saddle less that of the terrace's hop. In an exchange the adatom takes the place of an atom of the edge, and pushes it out to the step's foot. Exchange on the terrace and along the foot isn't covered, though on some (100) faces it is the terrace's easier move.", "energies_eV": {"barrier for hopping on the terrace": {"r²SCAN+rVV10": 0.071, "PBEsol": 0.064, "RPBE": 0.04}, "barrier for hopping along the step's foot": {"r²SCAN+rVV10": 0.524, "PBEsol": 0.515, "RPBE": 0.421}, "barrier for descending by a hop": {"r²SCAN+rVV10": 0.024, "PBEsol": 0.021, "RPBE": 0.0}, "Ehrlich–Schwoebel barrier, by a hop": {"r²SCAN+rVV10": 0.009, "PBEsol": -0.032, "RPBE": -0.022}, "energy at the step's foot, from the terrace": {"r²SCAN+rVV10": -1.216, "PBEsol": -1.19, "RPBE": -0.893}, "adsorption energy at the step's foot": {"r²SCAN+rVV10": -4.91, "PBEsol": -4.799, "RPBE": -3.743}}, "agreement_between_methods": ["The barrier for hopping along the step's foot spans 0.103 eV among these 3 methods, or 21% of their mean size.", "The adsorption energy at the step's foot spans 1.167 eV among these 3 methods, or 26% of their mean size."], "rates_per_second": {"about": "At 25, 100, 250 and 400 °C, for crossing one copy of that saddle from the site that its barrier counts from, by transition-state theory with no tunnelling or recrossing. Every method takes r²SCAN+rVV10's prefactors, which treat the adatom alone, on a held slab, as a quantum harmonic oscillator. The prefactors haven't been checked against measurements, and an error of 0.1 eV in a barrier changes a rate 49-fold at 25 °C and 5.6-fold at 400 °C.", "hopping on the terrace": {"prefactor": "1.0e12, 1.0e12, 1.0e12, 1.0e12 (from vibrations of 1.3, 1.5 and 3.5 THz at the site, and 2.0 and 3.5 THz across the saddle)", "note": "The barrier is under 3 kT from 25 °C in r²SCAN+rVV10, PBEsol and RPBE. The motion is then no longer by separate hops, and the rate is only a scale.", "r²SCAN+rVV10": "6.4e10, 1.1e11, 2.1e11, 3.0e11", "PBEsol": "8.4e10, 1.4e11, 2.5e11, 3.4e11", "RPBE": "2.1e11, 2.9e11, 4.2e11, 5.1e11", "fastest_over_slowest": "3.3, 2.6, 2, 1.7"}, "hopping along the step's foot": {"prefactor": "3.3e12, 3.3e12, 3.2e12, 3.2e12 (from vibrations of 2.4, 3.4 and 4.0 THz at the site, and 2.4 and 4.1 THz across the saddle)", "r²SCAN+rVV10": "4.5e3, 2.7e5, 2.9e7, 3.9e8", "PBEsol": "6.4e3, 3.6e5, 3.5e7, 4.5e8", "RPBE": "2.5e5, 6.7e6, 2.8e8, 2.3e9", "fastest_over_slowest": "55, 25, 9.8, 5.9"}, "descending by a hop": {"prefactor": "9.6e11, 9.6e11, 9.6e11, 9.6e11 (from vibrations of 1.3, 1.6 and 3.7 THz at the site, and 2.0 and 3.8 THz across the saddle)", "note": "The barrier is under 3 kT from 25 °C in r²SCAN+rVV10, PBEsol and RPBE. The motion is then no longer by separate hops, and the rate is only a scale.", "r²SCAN+rVV10": "3.8e11, 4.6e11, 5.7e11, 6.4e11", "PBEsol": "4.2e11, 5.0e11, 6.0e11, 6.7e11", "RPBE": "9.6e11, 9.6e11, 9.6e11, 9.6e11", "fastest_over_slowest": "2.5, 2.1, 1.7, 1.5"}}, "sites_and_saddles_in_r²SCAN+rVV10": {"terrace site": {"nearest_neighbours_A": "2 Ir at 2.78, 1 Ir at 2.81", "distance_beyond_the_edge's_row_A": -3.83, "height_over_the_edge's_row_A": 2.37, "most_displaced_atom_of_the_slab": "Ir, by 0.05 Å", "adatom's_Bader_charge_e": 0.57, "adatom's_Hirshfeld_moment_muB": 0.0, "change_in_the_work_function_eV": -0.38, "atoms_around_the_adatom_A": "In 0.00 0.00 0.00; Ir 1.38 0.28 -2.39; Ir -1.38 0.28 -2.39; Ir 0.00 -2.04 -1.93; Ir 0.00 2.60 -2.89; Ir 2.72 -2.02 -1.97; Ir -2.73 -2.02 -1.97"}, "saddle on the terrace": {"energy_over_the_terrace_site_eV": 0.071, "nearest_neighbours_A": "2 Ir at 2.72", "distance_beyond_the_edge's_row_A": -3.39, "height_over_the_edge's_row_A": 2.41, "most_displaced_atom_of_the_slab": "Ir, by 0.06 Å", "adatom's_Bader_charge_e": 0.56, "adatom's_Hirshfeld_moment_muB": 0.0, "change_in_the_work_function_eV": -0.41, "adatom's_rough_share_of_the_motion_along_the_path": 0.99, "atoms_around_the_adatom_A": "In 0.00 0.00 0.00; Ir 0.72 -1.63 -2.06; Ir -0.69 0.74 -2.53; Ir -2.04 -1.60 -2.08; Ir 2.05 0.69 -2.53; Ir -0.68 -3.81 -1.69"}, "site at the brink": {"energy_over_the_terrace_site_eV": 0.056, "nearest_neighbours_A": "2 Ir at 2.75, 1 Ir at 2.79", "distance_beyond_the_edge's_row_A": -0.58, "height_over_the_edge's_row_A": 2.29, "most_displaced_atom_of_the_slab": "Ir, by 0.06 Å", "adatom's_Bader_charge_e": 0.55, "adatom's_Hirshfeld_moment_muB": 0.0, "change_in_the_work_function_eV": -0.44, "atoms_around_the_adatom_A": "In 0.00 0.00 0.00; Ir 1.40 -1.06 -2.11; Ir -1.40 -1.06 -2.11; Ir 0.00 1.21 -2.52; Ir 2.72 1.19 -2.54; Ir -2.72 1.19 -2.54"}, "saddle of the descent by a hop": {"energy_over_the_terrace_site_eV": 0.08, "nearest_neighbours_A": "2 Ir at 2.69, 1 Ir at 3.20", "distance_beyond_the_edge's_row_A": 0.01, "height_over_the_edge's_row_A": 2.32, "most_displaced_atom_of_the_slab": "Ir, by 0.05 Å", "adatom's_Bader_charge_e": 0.54, "adatom's_Hirshfeld_moment_muB": 0.0, "change_in_the_work_function_eV": -0.49, "adatom's_rough_share_of_the_motion_along_the_path": 0.99, "atoms_around_the_adatom_A": "In 0.00 0.00 0.00; Ir 1.40 -0.46 -2.25; Ir -1.40 -0.45 -2.25; Ir 0.00 1.77 -2.67; Ir -2.72 1.78 -2.68; Ir 2.72 1.78 -2.68"}, "site at the step's foot": {"energy_over_the_terrace_site_eV": -1.216, "nearest_neighbours_A": "2 Ir at 2.79, 2 Ir at 2.80, 1 Ir at 2.81", "distance_beyond_the_edge's_row_A": 2.45, "height_over_the_edge's_row_A": 0.22, "most_displaced_atom_of_the_slab": "Ir, by 0.08 Å", "adatom's_Bader_charge_e": 0.66, "adatom's_Hirshfeld_moment_muB": 0.0, "change_in_the_work_function_eV": -0.21, "atoms_around_the_adatom_A": "In 0.00 0.00 0.00; Ir 1.39 0.26 -2.40; Ir -1.39 0.26 -2.40; Ir 1.38 2.35 -0.68; Ir -1.38 2.35 -0.68; Ir 0.00 -2.03 -1.94; Ir 0.00 2.55 -2.92; Ir 2.73 -2.03 -2.02; Ir -2.73 -2.03 -2.02"}, "saddle along the step's foot": {"energy_over_the_terrace_site_eV": -0.693, "nearest_neighbours_A": "1 Ir at 2.66, 1 Ir at 2.81, 1 Ir at 2.94, 1 Ir at 2.98", "distance_beyond_the_edge's_row_A": 2.85, "height_over_the_edge's_row_A": 0.23, "most_displaced_atom_of_the_slab": "Ir, by 0.14 Å", "adatom's_Bader_charge_e": 0.64, "adatom's_Hirshfeld_moment_muB": 0.0, "change_in_the_work_function_eV": -0.23, "adatom's_rough_share_of_the_motion_along_the_path": 0.98, "atoms_around_the_adatom_A": "In 0.00 0.00 0.00; Ir -0.03 0.68 -2.57; Ir -0.03 2.70 -0.76; Ir 1.34 -1.63 -2.05; Ir -1.40 -1.63 -2.06; Ir 2.69 0.64 -2.44; Ir -2.76 0.64 -2.44; Ir 2.69 2.73 -0.78; Ir -2.75 2.73 -0.78"}}, "clean_surface": {"work_function_eV": {"r²SCAN+rVV10": 5.49, "PBEsol": 5.48, "RPBE": 5.22}}, "free_atom": {"moment_muB": {"r²SCAN+rVV10": 1.0, "PBEsol": 1.0, "RPBE": 1.0}}, "run_times": ["r²SCAN+rVV10 relaxation of a bulk metal in the DFT code (1 atoms): 12 s on 8 vCPUs (AMD EPYC).", "r²SCAN+rVV10 relaxation of a clean slab (80 atoms): 1,100 s on 16 vCPUs (AMD EPYC).", "search for sites and paths on the learned potential PET-MAD-S v1.6.0 (81 atoms): 188 s on 8 vCPUs (AMD EPYC).", "r²SCAN+rVV10 single points that steer the search in the DFT code, 3 runs (81 atoms): 19 to 45 s each on one H100.", "search for sites and paths on the learned potential PET-OMAD-S v1.0.0, corrected to the DFT points so far, 6 runs (81 atoms): 123 to 258 s each on 8 vCPUs (AMD EPYC, Intel Xeon).", "r²SCAN+rVV10 points that settle a minimum, and its search for lower states, in the DFT code, 4 runs (81 atoms): 61 to 89 s each on one H100.", "r²SCAN+rVV10 points that settle a saddle, and its search for lower states, in the DFT code, 3 runs (81 atoms): 66 to 78 s each on one H100.", "r²SCAN+rVV10 single point of a clean slab, with the search for lower states, in the DFT code (80 atoms): 826 s on 16 vCPUs (AMD EPYC).", "r²SCAN+rVV10 states of a free atom in the DFT code (1 atoms): 224 s on 8 vCPUs (AMD EPYC).", "r²SCAN+rVV10 single points for the adatom's vibrations in the DFT code, 6 runs (81 atoms): 26 to 33 s each on one H100.", "PBEsol relaxation of a bulk metal in the DFT code (1 atoms): 8 s on 8 vCPUs (AMD EPYC).", "PBEsol relaxation of a clean slab, 2 runs (80 atoms): 39 to 290 s each on 16 vCPUs (AMD EPYC).", "PBEsol single point of a clean slab, with the search for lower states, in the DFT code (80 atoms): 305 s on 16 vCPUs (AMD EPYC).", "PBEsol states of a free atom in the DFT code (1 atoms): 49 s on 8 vCPUs (AMD EPYC).", "PBEsol points that settle a minimum, and its search for lower states, in the DFT code, 3 runs (81 atoms): 28 to 45 s each on one H100.", "PBEsol points that settle a saddle, and its search for lower states, in the DFT code, 3 runs (81 atoms): 29 to 41 s each on one H100.", "RPBE relaxation of a bulk metal in the DFT code (1 atoms): 9 s on 8 vCPUs (AMD EPYC).", "RPBE relaxation of a clean slab, 2 runs (80 atoms): 39 to 423 s each on 16 vCPUs (AMD EPYC).", "RPBE single point of a clean slab, with the search for lower states, in the DFT code (80 atoms): 300 s on 16 vCPUs (AMD EPYC).", "RPBE states of a free atom in the DFT code (1 atoms): 86 s on 8 vCPUs (AMD EPYC).", "RPBE points that settle a minimum, and its search for lower states, in the DFT code, 4 runs (81 atoms): 33 to 59 s each on one H100.", "RPBE points that settle a saddle, and its search for lower states, in the DFT code, 3 runs (81 atoms): 32 to 41 s each on one H100.", "RPBE single points that steer the search in the DFT code (81 atoms): 21 s on one H100."]}